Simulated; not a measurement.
{"formula": "RbNbO3", "space_group": "P4mm", "property": "point defect", "of": {"defect": "interstitial Rb"}, "method": {"name": "r²SCAN supercell at one k-point, searched from several starting structures in PBEsol, corrected for its size, and set against HSE06's band edges", "program": "VASP 6.6.1, with our DFT code for the band edges and the permittivity, and pydefect 0.10.1 for the correction"}, "notes": ["Charges from +1 to −1 were calculated, in a supercell of 50 atoms whose images lie 10.2 Å apart. There, at one mean-value k-point, away from Γ, VASP relaxed four defect structures with PBEsol, and then, with r²SCAN, the best at each charge that the defect held. A relaxation stops, often at its first step in the second functional, once it is predicted to gain under 4 meV more in the first or 8 meV in the second, and that gain is counted. One that runs out of steps may have up to 50 meV left. The size correction (after Kumagai and Oba) uses a static permittivity of 6 to 42 by axis.", "Only its likeliest places were calculated, so a lower one may have been missed.", "The remaining notes are on the crystal's structure and ground state.", "The measured crystal that matches it was made under high pressure, and may be only metastable at normal pressure.", "A real form can lie above another if it is made at high pressure or temperature. DFT can also misrank two forms, as r²SCAN puts rutile above anatase, and hcp Co above bcc.", "The gap in r²SCAN is typically 20 to 30% too narrow, by our tests."], "caution": "Some of these results are doubtful; see the notes after them.", "values": {"stable_charges": null, "transition_levels": null, "formation_energy_with_fermi_level_at_valence_band_top_eV": null, "formation_energy_with_fermi_level_in_mid_gap_eV": null}, "structure": {"cell": {"a": 3.837, "c": 5.506}, "sites": [["Rb", "1a", 0, 0, 0], ["Nb", "1b", 0.5, 0.5, 0.5083], ["O", "1b", 0.5, 0.5, 0.1854], ["O", "2c", 0.5, 0, 0.5974]], "relaxed_in": "r²SCAN", "starting_structure": "a measured one from the Crystallography Open Database"}, "ground_state": {"method": "r²SCAN", "program": "our DFT code", "energy_above_hull_meV_per_atom": 19, "magnetic_order": "none"}, "notes_on_the_results": {"notes": ["The band edges are HSE06's, by our DFT code, 3.1 eV apart. Aligned by the mean electrostatic potential, HSE06's valence-band top lies 0.70 eV below r²SCAN's, and its conduction-band bottom 0.30 eV above r²SCAN's, whose gap is 2.07 eV with the supercell's settings. Unless it is said below, a deep level stays put while those edges move, so its depth changes by that edge's shift.", "The defect's levels aren't settled, since at a charge of +1 and −1 the whole cell rearranged. Started from the same rearrangement, the perfect supercell gains nothing that matters in PBEsol, so the rearrangement is the defect's own, and reaches too far for this cell.", "These further numbers aren't settled. A state at a charge of +1 isn't counted, since the whole cell rearranged. r²SCAN has only that state, and so no level. The formation energy in mid-gap is then 2.05 eV, under the conditions of growth that favour the defect most.", "The remaining notes are on the crystal's structure and ground state.", "The crystal's relaxation moved far from the starting structure.", "Its volume ends 17% larger and its cell's c ends 28% longer than in the measured structure from which it began, which is beyond the usual error.", "The crystal lies 19 meV per atom above another structure of this formula, a measured one (COD 1530739) in space group P-1."], "on_the_method": {"known_error": "This sort of defect wasn't checked systematically, but donors' levels deeper than 0.1 eV were 0.4 eV from measured ones on average, and anion vacancies' 0.6 eV; formation energies were 0.5 eV off for Schottky and Frenkel pairs, nearly all in halides, and a like calculation of neutral oxygen vacancies was 0.8 eV off."}}, "run_times": {"this_property": ["Our DFT code, r²SCAN single point (5 atoms, 100 k-points): 6 s on 4 vCPUs (Intel Xeon).", "Our DFT code, HSE06 single point with band energies (5 atoms, 108 k-points, bands at 2 k-points): 11 s on 16 vCPUs (AMD EPYC).", "Our DFT code, r²SCAN single point with band energies (5 atoms, 216 k-points, bands at 4 k-points): 11 s on 4 vCPUs (Intel Xeon).", "Our DFT code, r²SCAN DFPT Γ-point phonons, permittivity and Born charges with their ground state (5 atoms, 100 k-points, further k-points of its own for the field's response): 63 s on 4 vCPUs (Intel Xeon).", "pydefect, finite-size charge corrections, 5 runs: 2 s each on 4 vCPUs (Intel Xeon), summing to 10 s.", "Its runs, timed or not, include those on the perfect crystal, and any on an element, but not those behind its hull of competing phases."]}}